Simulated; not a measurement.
{"formula": "La7Bi2SbN2", "space_group": "I4/mmm", "property": "electric field gradients and quadrupole couplings", "method": {"name": "r²SCAN+rVV10", "program": "dft", "known_error": "In our tests on 74 crystals, 83 quadrupole couplings of various elements lay typically 10% from the measured ones, and within 25% four times in five, though small ones can be far off."}, "notes": ["The gradients are for atoms at rest. Vzz is the tensor's principal value of largest size. A coupling is the size of eQVzz/h, for the isotope's tabulated quadrupole moment Q (Stone, IAEA, INDC(NDS)-0833, 2021, and for Bi arXiv:2503.19488). A site's number counts its element's sites in the structure's order. The gradients are calculated with harder PAW data than usual, which can change the gradients at elements other than Bi by about a tenth.", "Spin–orbit coupling is left out, which can move the gradients at and beside Bi and Sb. In our tests it moved some heavy elements' by next to nothing, and Bi's in Bi₂Se₃ by over half."], "caution": "Some of these results are doubtful; see the notes after them.", "structure": {"cell": {"a": 5.027, "c": 26.842}, "sites": [["La", "2a", 0, 0, 0], ["La", "4e", 0, 0, 0.191], ["La", "8g", 0, 0.5, 0.0885], ["Bi", "4e", 0, 0, 0.3185], ["Sb", "2b", 0, 0, 0.5], ["N", "4e", 0, 0, 0.1013]], "relaxed_in": "r²SCAN+rVV10", "starting_structure": "a calculated one from the Alexandria database"}, "values": {"sites": {"La1": {"Vzz_1e21_V_per_m2": -15.7, "asymmetry": 0.0, "isotope": "139La", "quadrupole_coupling_size_MHz": 78.2, "highest_NQR_line_MHz": 16.8}, "La2": {"Vzz_1e21_V_per_m2": -18.8, "asymmetry": 0.0, "isotope": "139La", "quadrupole_coupling_size_MHz": 93.8, "highest_NQR_line_MHz": 20.1}, "La3": {"Vzz_1e21_V_per_m2": -27.3, "asymmetry": 0.07, "isotope": "139La", "quadrupole_coupling_size_MHz": 136, "highest_NQR_line_MHz": 29.1}, "Bi": {"Vzz_1e21_V_per_m2": -11.3, "asymmetry": 0.0, "Vzz_axis": "along c (towards a neighbouring La)", "isotope": "209Bi", "quadrupole_coupling_size_MHz": 116, "highest_NQR_line_MHz": 19.3}, "Sb": {"Vzz_1e21_V_per_m2": -0.97, "asymmetry": 0.0, "isotope": "121Sb", "quadrupole_coupling_size_MHz": 12.7, "highest_NQR_line_MHz": 3.8}, "N": {"Vzz_1e21_V_per_m2": 0.14, "asymmetry": 0.0, "isotope": "14N", "quadrupole_coupling_size_MHz": 0.069, "highest_NQR_line_MHz": 0.052}}}, "ground_state": {"method": "r²SCAN+rVV10", "program": "dft", "energy_above_hull_meV_per_atom": 36, "magnetic_order": "none"}, "notes_on_the_results": {"notes": ["By Löwdin's projections, Bi's p orbital along the axis of Vzz holds 1.32 electrons, and the two across it 1.28 each on average. These counts move charge from anions to cations, so they compare only between sites with like neighbours, and to about 0.03 electron. In our tests an imbalance of under 0.2 electron followed the gradient poorly.", "At La1, La2, La3, Sb and N, a coarser mesh of k-points may change the gradient by up to a quarter, or by 0.04 × 10²¹ V/m² where it is small."]}, "run_times": {"this_property": ["r²SCAN+rVV10 single point with electric field gradients (12 atoms, 675 k-points, 800 eV cutoff): 43 s on 16 vCPUs (AMD EPYC).", "r²SCAN+rVV10 single point with electric field gradients (12 atoms, 256 k-points, 800 eV cutoff): 1.8 min on 4 vCPUs (AMD EPYC).", "r²SCAN+rVV10 single point (12 atoms, 256 k-points): 49 s on 4 vCPUs (AMD EPYC).", "Together these used 22 vCPU-minutes."]}}